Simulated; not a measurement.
{"formula": "AgI3O8", "space_group": "Pnc2", "property": "refractive index and optical absorption", "method": {"name": "r²SCAN by independent particles, moved to HSE06's gap, without excitons, local fields, phonons or spin–orbit coupling", "program": "dft", "known_error": "In our tests on 54 crystals with direct gaps over 1.2 eV, it missed the refractive index measured below the gap by 3% on average, while Abbe numbers were about a quarter too high, and absorption near the edge was often only half the measured."}, "notes": ["Local fields, which are strong in a molecule or a molecular ion, would lower the index most along its bonds, and can halve the birefringence. If p, d or f levels of I form a band edge, spin–orbit coupling mixes them, which can brighten a weak or forbidden transition, though not one that parity forbids, and can shrink the spread between polarisations.", "The onsets share the error of HSE06's gap. In our tests on 80 compounds of Cu or Ag, HSE06 missed the measured gap by 0.35 eV on average, and was usually too narrow.", "The remaining notes are on the crystal's structure and ground state.", "r²SCAN puts Cu's and Ag's filled d levels too high, so such a compound's gap is typically 0.8 to 1.5 eV too narrow, and can close.", "With spin–orbit coupling a gap in r²SCAN is usually too narrow, so it needn't be nearer the real one than the gap without."], "caution": "Some of these results are doubtful; see the notes after them.", "structure": {"cell": {"a": 8.19, "b": 8.168, "c": 11.74}, "sites": [["Ag", "2a", 0, 0, 0], ["Ag", "2b", 0.5, 0, 0.028], ["I", "2a", 0, 0, 0.5731], ["I", "2b", 0.5, 0, 0.4507], ["I", "4c", 0.2542, 0.2192, 0.8221], ["I", "4c", 0.2717, 0.7445, 0.705], ["O", "4c", 0.0526, 0.1655, 0.67], ["O", "4c", 0.079, 0.2454, 0.4124], ["O", "4c", 0.2348, 0.5689, 0.6152], ["O", "4c", 0.2336, 0.5903, 0.0877], ["O", "4c", 0.2755, 0.0031, 0.8461], ["O", "4c", 0.3331, 0.5445, 0.8531], ["O", "4c", 0.4188, 0.2387, 0.4379], ["O", "4c", 0.4876, 0.7382, 0.1822]], "relaxed_in": "r²SCAN", "starting_structure": "a measured one from the Crystallography Open Database"}, "values": {"refractive_index_at_long_wavelengths": 2.05, "electronic_permittivity": 4.22, "refractive_index_at_589_nm": 2.12, "refractive_index_at_589_nm_by_polarisation": {"along a": 2.18, "along b": 2.19, "along c": 2.0}, "birefringence_at_long_wavelengths": 0.173, "birefringence_at_589_nm": 0.194, "abbe_number": 21, "onset_of_direct_absorption_at_1_per_μm_eV": 3.82, "onset_above_band_gap_eV": 0.09, "onset_of_direct_absorption_at_10_per_μm_eV": 4.23, "direct_absorption_at_589_nm_per_μm": 0, "efficiency_of_an_ideal_solar_cell_0.5_μm_thick_by_direct_absorption_percent": 0.2}, "ground_state": {"method": "r²SCAN", "program": "dft", "energy_above_hull_meV_per_atom": 0, "magnetic_order": "none"}, "notes_on_the_results": {"notes": ["Every transition is moved up by 1.10 eV, which makes the least direct gap 3.76 eV, as in HSE06. The band gap in HSE06 is 3.73 eV, and without phonons nothing is absorbed between the two.", "The transition across r²SCAN's least direct gap, at Γ, is weak: its Kane energy 2|p|²/m is 0.11 eV, as a mean over polarisations (0.03 along a, 0.29 along b and 0.02 along c). Several states lie at each end, and the Kane energy is summed over those at one end. The first transition at that point whose mean Kane energy is 1 eV or more lies 1.27 eV higher.", "Some polarisation reaches 1 per μm at 3.78 eV, and at 3.90 eV all of them do, a spread of 0.12 eV. By axis, it is first reached at 3.84 eV along a, 3.78 eV along b and 3.90 eV along c.", "Up to 11 eV, the mean ε₂, smoothed by 0.1 eV, has a peak of 5.2 at 6.6 eV.", "Spin–orbit coupling, which is left out, narrows the least direct gap by 0.20 eV, and may move the onsets by as much.", "The remaining notes are on the crystal's structure and ground state.", "The ground state's band edges weren't searched for again with spin–orbit coupling, so its gap with that may be too wide."]}, "run_times": {"this_property": ["HSE06 single point with band energies (48 atoms, 18 k-points, bands at 7 k-points): 2.1 min on 32 vCPUs (Intel Xeon).", "r²SCAN single point with independent-particle optics (48 atoms, 24 k-points, 12-point k-mesh for the optics, 395 bands, k·p interpolation between the k-points): 2.1 min on 16 vCPUs (Intel Xeon).", "r²SCAN single point with independent-particle optics (48 atoms, 24 k-points, 1 k-point for the optics, 79 empty bands): 57 s on 16 vCPUs (Intel Xeon).", "Together these used 2.0 vCPU-hours."]}}